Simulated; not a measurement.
{"formula": "BaHgSe2", "space_group": "Pmc2_1", "property": "point defect", "of": {"defect": "Li on Hg's site", "site": ["Hg", "2b", 0.5, 0.1433, 0.5066]}, "method": {"name": "HSE06 supercell at one k-point, with the atoms held where r²SCAN+rVV10 left them after a search in PBEsol, and corrected for its size", "program": "VASP 6.6.1, with our DFT code for the band gap and the permittivities, and pydefect 0.10.1 for the correction", "known_error": "Only two deep acceptors' levels were checked, which were 0.06 and 0.13 eV deeper than measured; it binds localised holes less deeply than our study in r²SCAN, by up to 2 eV in the widest gaps."}, "notes": ["Charges from +1 to −1 were calculated, in a supercell of 64 atoms whose images lie 11.6 Å apart. There, at one mean-value k-point, away from Γ, VASP relaxed eleven defect structures with PBEsol, and then, with r²SCAN+rVV10, the best at each charge that the defect held. A relaxation stops, often at its first step in the second functional, once it is predicted to gain under 4 meV more in the first or 8 meV in the second, and that gain is counted. One that runs out of steps may have up to 50 meV left. The size correction (after Kumagai and Oba) uses a static permittivity of 13.6 to 16.4 by axis. Of two sites it is on the one that is lowest at a charge of −1, by 0.14 eV in PBEsol. Its other charges were started only there, and on another site its levels may differ.", "This Li has no valence electron left to give once the defect's charge is −1, so at +1 the further holes are on the host's atoms. Only the nearest neighbours are listed, so longer bonds may be left out.", "The remaining notes are on the crystal's structure and ground state.", "Without spin–orbit coupling, a narrow gap in r²SCAN+rVV10 of a compound of Sb, Te, Hg or Tl can be too wide as well as too narrow."], "values": {"host_band_gap_eV": 1.56, "stable_charges": [1, -1], "transition_levels": [{"charges": "+1/-1", "above_valence_band_eV": 0.49, "below_conduction_band_eV": 1.07}]}, "structure": {"cell": {"a": 4.374, "b": 14.906, "c": 7.608}, "sites": [["Ba", "2a", 0, 0.1012, 0], ["Ba", "2a", 0, 0.3916, 0.3201], ["Hg", "2b", 0.5, 0.1433, 0.5066], ["Hg", "2b", 0.5, 0.3515, 0.8395], ["Se", "2a", 0, 0.2263, 0.621], ["Se", "2b", 0.5, 0.0164, 0.2755], ["Se", "2b", 0.5, 0.2603, 0.1116], ["Se", "2b", 0.5, 0.4701, 0.6113]], "relaxed_in": "r²SCAN+rVV10", "starting_structure": "a measured one from the Crystallography Open Database"}, "ground_state": {"method": "r²SCAN+rVV10", "program": "our DFT code", "energy_above_hull_meV_per_atom": 0, "magnetic_order": "none"}, "notes_on_the_results": {"notes": ["VASP then ran HSE06 on four of the defect's structures and on the perfect cell, with the atoms held. Those are the states that were stable in r²SCAN or might become so, and the hybrid hasn't tested any other charge. The valence-band top is the perfect cell's highest level, moved by r²SCAN's step from its k-point to the true top, and the gap of 1.6 eV is HSE06's by our DFT code. These values leave out spin–orbit coupling, which narrows the ground state's gap by 0.08 eV.", "As the Fermi level rises through the gap, the defect's charge goes from +1 to −1. (+1/−1) lies 0.49 eV above the valence-band top and 1.07 eV below the conduction-band bottom. It takes more than one electron at once (negative U), and there the charge 0 lies 0.25 eV higher.", "Counting from the valence-band top, the study from r²SCAN+rVV10's energies, in the same gap, has (+1/0) at 0.36 eV; (0/−1) at 0.45 eV. That study's energy at a charge of 0 isn't plain r²SCAN's, whose self-interaction tends to spread a carrier. The trapped hole's energy is taken from its orbital, as calculated in the same structure without that carrier.", "At a charge of −1, it has 4 Se at 2.54 to 3.00 Å, where Hg had 4 Se at 2.58 to 3.14 Å. At a charge of +1, it has 4 Se at 2.52 to 2.69 Å, where Hg had 4 Se at 2.58 to 3.14 Å, and lies 0.5 Å off the site, and 2 Se atoms have moved 0.7 to 0.8 Å towards the defect's site, and two Se have formed a bond of 2.44 Å.", "With self-interaction taken out, the study in r²SCAN traps a hole 0.45 eV from the valence-band top, at a charge of 0. Methods can differ by half an eV or more on such a carrier, even on one structure."]}, "run_times": {"this_property": ["Our DFT code, r²SCAN single point, 2 runs (16 atoms): 19 s (24 k-points) and 53 s (80 k-points) on 4 vCPUs (AMD EPYC).", "Our DFT code, r²SCAN single point with band energies (16 atoms, 24 k-points, bands at 44 k-points): 22 s on 16 vCPUs (Intel Xeon).", "Our DFT code, r²SCAN single point with band energies, 2 runs (16 atoms, 24 k-points): 22 s (bands at 7 k-points) and 26 s (bands at 8 k-points) on 4 vCPUs (AMD EPYC).", "Our DFT code, HSE06 single point with band energies (16 atoms, 30 k-points, bands at 2 k-points): 3.6 min on 32 vCPUs (Intel Xeon).", "Our DFT code, r²SCAN single point with band energies (16 atoms, 40 k-points, bands at 4 k-points): 28 s on 4 vCPUs (AMD EPYC).", "Our DFT code, r²SCAN DFPT Γ-point phonons, permittivity and Born charges with their ground state (16 atoms, 60 k-points, 180-point k-mesh for the density and further k-points of its own for the field's response): 4.5 min on 16 vCPUs (AMD EPYC).", "pydefect, finite-size charge corrections, 16 runs: 2 to 3 s each on 4 vCPUs, summing to 36 s.", "Its runs, timed or not, include those on the perfect crystal, and the semilocal search for the defect's structures."]}}